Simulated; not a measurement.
{"formula": "HfTaP", "space_group": "Pnma", "property": "relaxed structure and formation energy", "method": {"name": "r²SCAN", "program": "dft", "known_error": "On compounds other than oxides and halides in our tests, it missed measured formation enthalpies by 0.06 eV per atom and volumes by 1.6% on average. Its competing phases and elements may have used any of our builds. Put on one zero, their energies agreed within 0.13 meV per atom in nine of ten, but about one magnetic run in fifty ended in another state."}, "notes": ["A learned potential took the relaxation's first steps, and DFT finished it. No distortion of lower symmetry was looked for, except any that an order of spins or orbitals brings, so the crystal may be unstable against one.", "The values with spin–orbit coupling rest on a further run, with no atom moved. All the others leave it out.", "The hull is built from a list of measured and predicted phases of these elements, in the same method. Most of those were relaxed by a learned potential and then loosely by DFT, which in a few left the potential's cell as it was.", "In our tests the cohesive energies of 22 transition metals missed by 0.4 eV per atom on average, and a compound carries its elements' errors in proportion.", "The states at the Fermi level are averaged over about 0.1 eV.", "Our list of phases has no other structure of this formula, so none was compared."], "values": {"formation_energy_eV_per_atom": -1.063, "energy_above_hull_meV_per_atom": 0, "cohesive_energy_eV_per_atom": 6.96, "band_gap_eV": 0.0, "states_at_fermi_level_per_eV_per_atom": 0.45, "unenhanced_sommerfeld_coefficient_mJ_per_K2_per_mol_of_atoms": 1.07, "density_g_per_cm3": 13.01, "volume_Å3_per_atom": 16.61, "magnetic_order": "none", "formation_energy_with_spin_orbit_eV_per_atom": -1.071, "band_gap_with_spin_orbit_eV": 0.0, "states_at_fermi_level_with_spin_orbit_per_eV_per_atom": 0.4, "dimensions_of_bonding": 3, "is_polar": false, "nearest_neighbours_Å": {"Ta–P": 2.52, "Hf–P": 2.69}, "neighbours": {"Hf": "5 P (2 at 2.69, 2 at 2.73 and 1 at 3.05 Å), 6 Ta at 2.99 to 3.34 Å and 6 Hf (2 at 3.31, 2 at 3.51 and 2 at 3.69 Å)", "Ta": "4 P (2 at 2.52, 1 at 2.58 and 1 at 2.68 Å), 4 Ta (2 at 2.81 and 2 at 3.51 Å) and 6 Hf at 2.99 to 3.34 Å", "P": "4 Ta (2 at 2.52, 1 at 2.58 and 1 at 2.68 Å) and 5 Hf (2 at 2.69, 2 at 2.73 and 1 at 3.05 Å)"}, "lowest_mixture_of_other_formulas": [{"formula": "HfTa2P", "space_group": "Cmcm", "share_of_atoms": 0.667, "formation_energy_eV_per_atom": -0.797, "structure_is_from": "Alexandria"}, {"formula": "HfP", "space_group": "P6_3/mmc", "share_of_atoms": 0.333, "formation_energy_eV_per_atom": -1.437, "structure_is_from": "the Materials Project"}], "energy_above_that_mixture_meV_per_atom": -53}, "structure": {"cell": {"a": 6.857, "b": 3.512, "c": 8.275}, "sites": [["Hf", "4c", 0.0297, 0.25, 0.1674], ["Ta", "4c", 0.1423, 0.25, 0.5598], ["P", "4c", 0.2655, 0.25, 0.8545]], "relaxed_in": "r²SCAN", "before_relaxation": {"source": "a calculated one, made by putting other elements into a structure from the Materials Project or the Crystallography Open Database and relaxing it with the learned potential PET-OMat", "space_group": "Pnma", "cell": {"a": 6.835, "b": 3.554, "c": 8.284}, "sites": [["Hf", "4c", 0.0305, 0.25, 0.1666], ["Ta", "4c", 0.1425, 0.25, 0.5585], ["P", "4c", 0.2634, 0.25, 0.8551]]}}, "notes_on_the_results": {"notes": ["Through its 5 P, Hf shares edges with 6 Hf and 6 Ta, and corners with 8 Hf (Hf–P–Hf 139 to 140°) and 8 Ta. Through its 4 P, Ta shares edges with 6 Hf and 2 Ta, and corners with 8 Hf and 8 Ta (Ta–P–Ta 88 to 136°).", "The formation energy is relative to hcp Hf, bcc Ta and black P (measured enthalpies usually start from red P or else from white P, which lies higher).", "The relaxed crystal is itself among the listed phases, one built by analogy with a form of HfNbP.", "No lower state came from starting with parallel spins."]}, "run_times": {"relaxation_and_ground_state": ["r²SCAN single point, 5 runs (12 atoms): from 14 s (168 k-points, light settings) to 34 s (432 k-points) on 4 vCPUs (AMD EPYC), summing to 1.9 min.", "r²SCAN relaxation (12 atoms, 192 k-points, 6 steps): 16 s on 16 vCPUs (AMD EPYC).", "r²SCAN single point with band energies (12 atoms, 240 k-points, bands at 191 k-points): 16 s on 16 vCPUs (AMD EPYC).", "r²SCAN single point with density of states (12 atoms, 108 k-points, 864-point k-mesh for the density of states): 15 s on 16 vCPUs (AMD EPYC).", "r²SCAN+SOC single point with density of states (12 atoms, 108 k-points, 864-point k-mesh for the density of states): 42 s on 16 vCPUs (AMD EPYC).", "Together these used 32 vCPU-minutes."]}}